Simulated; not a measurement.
{"formula": "Zr8Sn2C3N3", "space_group": "P-3m1", "property": "Bader charges", "method": {"name": "r²SCAN, with Bader's analysis of the density", "program": "our DFT code", "known_error": "In our tests on over 100 crystals, our DFT code's and VASP's mean charges of an element differed by 0.01 e in the median, and by about 0.3 e at most, in perchlorates, where our DFT code's match a calculation with all the electrons."}, "notes": ["Sites are numbered by element in the order of the structure's list, and are given only where an element's atoms differ by 0.05 e or more.", "A Bader charge is not an oxidation state: in a salt it's usually smaller, and in an alloy it also counts how the atoms share the space.", "Our own script averages the atoms' charges, and gives any maximum of the density on a bond between two like atoms of a non-metal or metalloid to those atoms.", "Electrons between the atoms, as in an electride, count as an atom's unless the density has a maximum there.", "The values leave out spin–orbit coupling."], "values": {"mean_charges_e": {"Zr": 1.76, "Sn": -0.99, "C": -2.07, "N": -1.97}, "charges_of_unlike_sites_e": {"Zr1": 1.64, "Zr2": 1.46, "Zr3": 1.95, "Zr4": 2.0}, "mean_basin_volumes_Å3": {"Zr": 12.9, "Sn": 27.9, "C": 14.4, "N": 12.9}}, "structure": {"cell": {"a": 3.316, "c": 25.344}, "sites": [["Zr", "2c", 0, 0, 0.1565], ["Zr", "2c", 0, 0, 0.3476], ["Zr", "2d", "1/3", "2/3", 0.0522], ["Zr", "2d", "1/3", "2/3", 0.4468], ["Sn", "2d", "1/3", "2/3", 0.2523], ["C", "1a", 0, 0, 0], ["C", "2d", "1/3", "2/3", 0.8904], ["N", "1b", 0, 0, 0.5], ["N", "2d", "1/3", "2/3", 0.6019]], "relaxed_in": "r²SCAN", "starting_structure": "a calculated one from the Open Quantum Materials Database"}, "ground_state": {"method": "r²SCAN", "program": "our DFT code", "energy_above_hull_meV_per_atom": 44, "magnetic_order": "none"}, "run_times": {"this_property": ["Our DFT code, r²SCAN single point with Bader charges (16 atoms, 450 k-points): 11 s on 16 vCPUs (AMD EPYC)."]}}